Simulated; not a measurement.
{"formula": "Sr2HfRuO6", "space_group": "I4/m", "property": "relaxed structure and formation energy", "method": {"name": "r²SCAN", "program": "dft", "known_error": "On oxides and halides in our tests, it missed measured formation enthalpies by 0.07 eV per atom and volumes by 1% on average. Its competing phases and elements may have used any of our builds. Put on one zero, their energies agreed within 0.13 meV per atom in nine of ten, but about one magnetic run in fifty ended in another state."}, "notes": ["The values with spin–orbit coupling rest on a further run, with no atom moved and the spins started along c. All the others leave it out.", "The hull is built from a list of measured and predicted phases of these elements, in the same method. Most of those were relaxed by a learned potential and then loosely by DFT, which in a few left the potential's cell as it was.", "In our tests the cohesive energies of 22 transition metals missed by 0.4 eV per atom on average, and a compound carries its elements' errors in proportion.", "The states at the Fermi level are averaged over about 0.1 eV.", "A label such as O1 counts that element's sites, in the structure's order.", "The formation energy is relative to fcc Sr (ferromagnetic in r²SCAN, unlike the real metal; the moments lower that metal by about 8 meV per Sr atom), hcp Hf, hcp Ru and O₂ molecules.", "Our list of phases has no other structure of this formula, so none was compared.", "Without a U, r²SCAN can turn an insulating oxide or halide with moments into a metal.", "The magnetic orders were compared without spin–orbit coupling, which is strong on Ru, and can change which is lowest.", "r²SCAN can give a metal moments that are too large, or that the real one lacks, and can choose the wrong order."], "caution": "Some of these results are doubtful; see the notes after them.", "structure": {"cell": {"a": 5.643, "c": 8.088}, "sites": [["Sr", "4d", 0, 0.5, 0.25], ["Hf", "2a", 0, 0, 0], ["Ru", "2b", 0, 0, 0.5], ["O", "4e", 0, 0, 0.2541], ["O", "8h", 0.2157, 0.2937, 0]], "relaxed_in": "r²SCAN", "before_relaxation": {"source": "a calculated one, made by putting other elements into a structure from the Materials Project or the Crystallography Open Database and relaxing it with the learned potential PET-OMat", "space_group": "I4/m", "cell": {"a": 5.69, "c": 8.124}, "sites": [["Sr", "4d", 0, 0.5, 0.25], ["Hf", "2a", 0, 0, 0], ["Ru", "2b", 0, 0, 0.5], ["O", "4e", 0, 0, 0.2539], ["O", "8h", 0.2174, 0.2908, 0]]}}, "values": {"formation_energy_eV_per_atom": -2.843, "energy_above_hull_meV_per_atom": 8, "cohesive_energy_eV_per_atom": 6.17, "band_gap_eV": 0.0, "states_at_fermi_level_per_eV_per_atom": 0.28, "unenhanced_sommerfeld_coefficient_mJ_per_K2_per_mol_of_atoms": 0.67, "density_g_per_cm3": 7.1, "volume_Å3_per_atom": 12.88, "magnetic_order": "ferromagnetic", "kind_of_order_is_decided_in_this_method": true, "net_moment_μB_per_formula_unit": 2.0, "formation_energy_with_spin_orbit_eV_per_atom": -2.844, "band_gap_with_spin_orbit_eV": 0.0, "states_at_fermi_level_with_spin_orbit_per_eV_per_atom": 0.27, "dimensions_of_bonding": 3, "is_polar": false, "nearest_neighbours_Å": {"Ru–O": 1.98, "Hf–O": 2.06, "Sr–O": 2.63}, "neighbours": {"Sr": "12 O (4 at 2.63, 4 at 2.82 and 4 at 3.07 Å) [SrO₁₂ cuboctahedron]", "Hf": "6 O at 2.06 Å [HfO₆ octahedron]", "Ru": "6 O (4 at 1.98 and 2 at 1.99 Å) [RuO₆ octahedron]", "O1": "1 Ru at 1.99 Å, 1 Hf at 2.06 Å (Ru–O–Hf 180°) and 4 Sr at 2.82 Å", "O2": "1 Ru at 1.98 Å, 1 Hf at 2.06 Å (Ru–O–Hf 162°) and 4 Sr (2 at 2.63 and 2 at 3.07 Å)"}, "shortest_distances_of_other_pairs_Å": {"Sr–Hf": 3.47, "Sr–Ru": 3.47, "Sr–Sr": 3.99, "Hf–Ru": 3.99}, "lowest_mixture_of_other_formulas": [{"formula": "SrHfO3", "space_group": "Pnma", "share_of_atoms": 0.5, "formation_energy_eV_per_atom": -3.652, "structure_is_from": "the Materials Project"}, {"formula": "SrRuO3", "space_group": "Pnma", "share_of_atoms": 0.5, "formation_energy_eV_per_atom": -2.052, "structure_is_from": "the Materials Project"}], "energy_above_that_mixture_meV_per_atom": 8}, "notes_on_the_results": {"notes": ["A learned potential took the relaxation's first steps, and DFT finished it. Its relaxation looked for no distortion of lower symmetry, except any that an order of spins or orbitals brings. A separate calculation of its harmonic phonons, in the same method, gave an imaginary mode. That may mean that the crystal would distort at 0 K, but in a metal or a magnet it can also be only an error of that calculation. These values are for the structure as given.", "Through its 12 O, Sr shares faces with 6 Sr, 4 Hf and 4 Ru, and corners with 12 Sr. Through its 6 O, Hf shares faces with 8 Sr, and corners with 6 Ru. Through its 6 O, Ru shares faces with 8 Sr, and corners with 6 Hf.", "The Ru ions lie on a symmetry axis and, by a rough count from the net moment, may have their d level partly filled. Uniform strains that split it led to no clearly lower state, but no run started from a Jahn–Teller distortion that alternates from ion to ion. So r²SCAN could have missed a gap that needs such a distortion, or an order of the orbitals or charges.", "Its electrons could fill whole bands, but these overlap the next by at least 0.81 eV."]}, "run_times": {"relaxation_and_ground_state": ["The learned potential PET-MAD, first guess at the structure, which DFT may not use (10 atoms): 12 s on 4 vCPUs (AMD EPYC).", "r²SCAN single point, 8 runs (10 atoms): from 8 s (5×5×5 k-mesh, light settings) to 17 s (5×5×5 k-mesh, spin-polarised, light settings) on 4 vCPUs (AMD EPYC), summing to 1.7 min.", "r²SCAN single point, 6 runs (spin-polarised): from 11 s (10 atoms, 9×9×9 k-mesh) to 72 s (40 atoms, 64 k-points, light settings) on 16 vCPUs, summing to 3.2 min.", "r²SCAN relaxation, 4 runs (spin-polarised): from 16 s (10 atoms, 300 k-points, 6 steps) to 27 s (10 atoms, 9×9×9 k-mesh, 4 steps) on 16 vCPUs, summing to 89 s.", "r²SCAN single point (20 atoms, 72 k-points, spin-polarised, light settings): 20 s on 4 vCPUs (AMD EPYC).", "r²SCAN single point with band energies, 2 runs (10 atoms, 864 k-points, spin-polarised): 18 s (bands at 11 k-points) and 38 s (bands at 242 k-points) on 16 vCPUs (AMD EPYC).", "r²SCAN single point with density of states (10 atoms, 5×5×5 k-mesh, 10×10×10 k-mesh for the density of states, spin-polarised): 10 s on 16 vCPUs (AMD EPYC).", "r²SCAN+SOC single point with density of states (10 atoms, 5×5×5 k-mesh, 10×10×10 k-mesh for the density of states): 63 s on 16 vCPUs (AMD EPYC).", "Together these used 2.0 vCPU-hours."]}}